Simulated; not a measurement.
{"formula": "Li2PuBr6", "space_group": "P-31m", "property": "refractive index and optical absorption", "method": {"name": "r²SCAN+rVV10 by independent particles, moved to HSE06's gap, without excitons, local fields, phonons or spin–orbit coupling", "program": "dft", "known_error": "We have no test on magnets, and in our tests on 54 other crystals with direct gaps over 1.2 eV, it missed the refractive index measured below the gap by 3% on average."}, "notes": ["Spin–orbit coupling, which is left out, splits a partly filled f shell, and may change the gap and this spectrum markedly.", "The onsets share the error of HSE06's gap. We have no test on such magnets, and in our tests on four magnetic dioxides of actinides HSE06 missed the measured gap by 0.3 eV on average.", "The remaining notes are on the crystal's structure and ground state.", "A partly filled 5f shell has several states in r²SCAN, and a calculation can end in one that is up to 0.1 eV per atom above the lowest, with another gap and another ranking of the magnetic orders.", "r²SCAN puts the filled 5f levels of plutonium too high and the empty ones too low, so the real gap may be much wider than r²SCAN's, as it was by 1.5 to 2 eV in our tests of three dioxides.", "With spin–orbit coupling a gap in r²SCAN+rVV10 is usually too narrow, so it needn't be nearer the real one than the gap without.", "r²SCAN+rVV10 can choose the wrong magnetic order, or give one to a crystal that really has none."], "caution": "Some of these results are doubtful; see the notes after them.", "values": {"refractive_index_at_long_wavelengths": 1.96, "electronic_permittivity": 3.85, "refractive_index_at_589_nm": 2.09, "refractive_index_at_589_nm_by_polarisation": {"across c": 2.13, "along c": 2.01}, "birefringence_at_long_wavelengths": 0.092, "birefringence_at_589_nm": 0.171, "abbe_number": null, "onset_of_direct_absorption_at_1_per_μm_eV": 2.25, "onset_above_band_gap_eV": 0.08, "onset_of_direct_absorption_at_10_per_μm_eV": 3.23, "direct_absorption_at_589_nm_per_μm": 0, "efficiency_of_an_ideal_solar_cell_0.5_μm_thick_by_direct_absorption_percent": 15.4}, "structure": {"cell": {"a": 6.819, "c": 6.265}, "sites": [["Li", "2c", "1/3", "2/3", 0], ["Pu", "1a", 0, 0, 0], ["Br", "6k", 0.3361, 0, 0.2451]], "relaxed_in": "r²SCAN+rVV10", "starting_structure": "a guess, made by putting other elements into another crystal's structure, and relaxing or resizing it with learned potentials"}, "ground_state": {"method": "r²SCAN+rVV10", "program": "dft", "energy_above_hull_meV_per_atom": 0, "magnetic_order": "ferromagnetic", "kind_of_order_is_decided_in_this_method": false}, "notes_on_the_results": {"notes": ["Every transition is moved up by 1.23 eV, which makes the least direct gap 2.22 eV, as in HSE06. The band gap in HSE06 is 2.17 eV, and without phonons nothing is absorbed between the two.", "The transition across r²SCAN+rVV10's least direct gap, at Γ, is forbidden or nearly so: its Kane energy 2|p|²/m is under 0.01 eV. No transition at that point up to 3.0 eV higher has a mean Kane energy of 1 eV.", "Some polarisation reaches 1 per μm at 2.23 eV, and at 2.55 eV all of them do, a spread of 0.31 eV. By axis, it is first reached at 2.24 eV across c and 2.52 eV along c. In between, the strongest absorption falls back to 1.4 per μm, at 2.47 eV.", "Up to 9 eV, the mean ε₂, smoothed by 0.1 eV, has 5 peaks, of which the lowest in energy and the most prominent are 1.2 at 3.3 eV, 1.9 at 5.2 eV, 3.6 at 6.3 eV and 3.0 at 7.6 eV.", "The mean index rises by 0.1374 from 656 to 486 nm, for an Abbe number of 7.9, which doesn't count, since the crystal absorbs at or near those wavelengths.", "Sunlight (AM1.5G) offers 11.1 mA/cm² above the band gap of 2.17 eV, of which a film 500 nm thick on a mirror, with no reflection at its front, absorbs 9.0 by direct transitions. With only the radiative loss of a perfect absorber with that gap, a film's efficiency would be 15.4%. That is as uncertain as the absorption near the edge.", "The shift exceeds the gap that it corrects, so the strength of the absorption near the edge is uncertain. Where that absorption is strong, the index is uncertain too, even at long wavelengths. In a magnet one shift for all transitions is crude, and those within an ion's own shell, which colour many such crystals, are missing. Its magnetic order, with its orbitals, has less symmetry than the given structure, and so adds to any difference between polarisations. Domains, or warmth, would average that part out. Local fields would lower the index and the absorption most for light polarised perpendicular to its layers. In our tests on four layered semiconductors, that index less the one within the layers was 0.2 to 0.6 too high, so a large birefringence may be half the real one, and a small one many times too small or of the wrong sign. With Pu, spin–orbit coupling could lower the edge by anything from almost nothing to about 1.2 eV, and no value from this spectrum is corrected for that. If p, d or f levels of Pu form a band edge, spin–orbit coupling mixes them, which can brighten a weak or forbidden transition, though not one that parity forbids, and can shrink the spread between polarisations. r²SCAN+rVV10 misplaces the f levels of Pu, so the transitions from or to them are unreliable.", "The order of its spins splits polarisations that the given structure makes alike, so the spread of the onsets is unsure, and the birefringence may owe something to that order.", "The remaining notes are on the crystal's structure and ground state.", "The ground state's moments on plutonium are the spins alone, without the orbital moments that spin–orbit coupling brings. The real moments on plutonium, and their order, may be quite different, or they may vanish.", "The magnetic order is undecided, since the lowest states are too close to rank with confidence.", "The gap depends on the order: in r²SCAN+rVV10 and on the same k-points, another state, with opposed spins and no net moment, has a gap that is 0.09 eV wider.", "A distortion to a lower symmetry strains the crystal by up to 1.1% and shifts atoms by up to 0.02 Å, which is averaged out in the structure that is given."]}, "run_times": {"this_property": ["HSE06 single point with band energies, 2 runs (9 atoms, 36 k-points, bands at 5 k-points, spin-polarised): 6.8 to 9.7 min each on 16 vCPUs (Intel Xeon).", "PBEsol+U single point, 3 runs (9 atoms, 12 k-points, spin-polarised): 13 to 49 s each on 4 vCPUs (Intel Xeon), summing to 94 s.", "PBEsol+U search for the lowest filling of the orbitals (9 atoms, 12 k-points, spin-polarised, light settings): 2.3 min on 4 vCPUs (Intel Xeon).", "r²SCAN+rVV10 single point with independent-particle optics, 2 runs (9 atoms, 144 k-points, spin-polarised): 43 s (1 k-point for the optics, 27 empty bands) and 3.6 min (58 empty bands, k·p interpolation between the k-points) on 16 vCPUs (Intel Xeon).", "Together these used 5.8 vCPU-hours."]}}